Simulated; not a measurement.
{"formula": "PmTbIn2Te4", "space_group": "P2/m", "property": "electric field gradients and quadrupole couplings", "method": {"name": "r²SCAN+rVV10", "program": "our DFT code", "known_error": "In our tests on 74 crystals, 83 quadrupole couplings of various elements lay typically 10% from the measured ones, and within 25% four times in five, though small ones can be far off."}, "notes": ["The gradients are for atoms at rest. Vzz is the tensor's principal value of largest size. A coupling is the size of eQVzz/h, for the isotope's tabulated quadrupole moment Q (Stone, IAEA, INDC(NDS)-0833, 2021). A site's number counts its element's sites in the structure's order.", "Spin–orbit coupling is left out, which can move the gradients at and beside In and Te. In our tests it moved some heavy elements' by next to nothing, and Bi's in Bi₂Se₃ by over half.", "In our tests on five metals of lanthanides with 4f in the core, each relaxed in both codes, our DFT code's and VASP's gradients at atoms other than the lanthanide and Pt differed by up to a quarter, and small ones and their asymmetries by more.", "Any hyperfine field from the 4f moments of Pm and Tb is left out.", "The remaining notes are on the crystal's structure and ground state.", "Pm and Tb are calculated as trivalent, with their 4f electrons held in the core, so those moments and levels are left out. Their PAW files are pslibrary's, regenerated with an added f projector that was set by agreement with VASP.", "The ground state's values with spin–orbit coupling are our DFT code's without it, plus the changes that VASP finds in r²SCAN, since our DFT code can't add it with our PAW files that hold 4f electrons in the core."], "caution": "Some of these results are doubtful; see the notes after them.", "structure": {"cell": {"a": 7.65, "b": 4.414, "c": 8.414, "beta": 107.61}, "sites": [["Pm", "1a", 0, 0, 0], ["Tb", "1e", 0.5, 0.5, 0], ["In", "1f", 0, 0.5, 0.5], ["In", "1g", 0.5, 0, 0.5], ["Te", "2m", 0.2636, 0, 0.7762], ["Te", "2n", 0.2471, 0.5, 0.2268]], "relaxed_in": "r²SCAN+rVV10", "starting_structure": "a calculated one from the Alexandria database"}, "values": {"sites": {"Pm": {"Vzz_1e21_V_per_m2": null}, "Tb": {"Vzz_1e21_V_per_m2": null}, "In1": {"Vzz_1e21_V_per_m2": -0.69, "asymmetry": 0.29, "Vzz_axis": "at 48° to its shortest bond (to Te)", "isotope": "115In", "quadrupole_coupling_size_MHz": 12.8, "highest_NQR_line_MHz": 2.12}, "In2": {"Vzz_1e21_V_per_m2": -0.8, "asymmetry": 0.24, "Vzz_axis": "at 46° to its shortest bond (to Te)", "isotope": "115In", "quadrupole_coupling_size_MHz": 14.9, "highest_NQR_line_MHz": 2.46}, "Te1": {"Vzz_1e21_V_per_m2": 4.49, "asymmetry": 0.26}, "Te2": {"Vzz_1e21_V_per_m2": 4.95, "asymmetry": 0.22}}}, "ground_state": {"method": "r²SCAN+rVV10", "program": "our DFT code", "energy_above_hull_meV_per_atom": 28, "magnetic_order_without_4f_moments": "none"}, "notes_on_the_results": {"notes": ["In 10²¹ V/m², Vzz comes out as −0.98 (asymmetry 0.47) at Pm and −1.71 (asymmetry 0.38) at Tb. That isn't given as a value, since the 4f electrons are frozen as a round shell, which leaves out their own gradient.", "By Löwdin's projections, In1's p orbital along the axis of Vzz holds 0.39 electrons, and the two across it 0.35 each on average; In2's p orbital along the axis of Vzz holds 0.40 electrons, and the two across it 0.36 each on average. These counts move charge from anions to cations, so they compare only between sites with like neighbours, and to about 0.03 electron. In our tests an imbalance of under 0.2 electron followed the gradient poorly.", "At Te1 and Te2, a coarser mesh of k-points may change the gradient by up to a quarter, or by 0.04 × 10²¹ V/m² where it is small.", "The remaining notes are on the crystal's structure and ground state.", "The ground state's bands, in r²SCAN+rVV10, touch or overlap only slightly, and that functional can close a real gap."]}, "run_times": {"this_property": ["Our DFT code, r²SCAN+rVV10 single point with electric field gradients, 2 runs (8 atoms): 16 s (704 k-points) and 43 s (1,440 k-points) on 16 vCPUs (Intel Xeon).", "Our DFT code, r²SCAN+rVV10 single point (8 atoms, 336 k-points): 25 s on 16 vCPUs (Intel Xeon).", "Together these used 22 vCPU-minutes."]}}